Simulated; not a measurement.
{"series": "cyclo[CCHCH(O)CHCH]* → cyclo[CCCH(O)CHCH]* + H*, on the clean faces of conductors", "what_changes": "the face", "about": "These values are gathered from the members' own records, and the series may have further members that aren't given here. A pair of members is compared in the methods that have both. The methods disagree on it if two put it in opposite orders, each by more than any stated margin, and it's otherwise too close to tell if one is within that margin. Signs are counted likewise. A percentage is null where the mean size is within the margin. Agreement between methods doesn't show that they're right.", "quantities": [{"quantity": "the reaction's energy, in eV", "methods_and_checks": ["Plane-wave PAW DFT. rev-vdW-DF2 made the structures and vibrations, from starts that learned potentials proposed, and r²SCAN+rVV10, optB88-vdW and RPBE are single points on those structures. optB88-vdW is close kin to rev-vdW-DF2, so their agreement shows little, and RPBE has no dispersion, so it binds large fragments too weakly. A star marks what is adsorbed. Each fragment is alone in its cell on a clean face, where a film that grows is crowded and rough. Energies are electronic, with no zero-point energy unless they say so. Against 9 binding energies of H, O and small molecules on Ru, Rh and Ir, derived from measurements, the mean absolute error was 0.33 eV (29% of the mean size) in rev-vdW-DF2, 0.49 (43%) in r²SCAN+rVV10, 0.33 (29%) in optB88-vdW and 0.29 (25%) in RPBE. In rev-vdW-DF2, all of them were too strong. RPBE's error is mostly that of NH₃ and two alkanes, which it binds too weakly or not at all. In rev-vdW-DF2, 7 differences between them of over 0.2 eV (0.61 on average) were 25% off, and 100% had the right sign. So rev-vdW-DF2 missed our pass mark (0.2 eV and 25%, with differences under 50% off and 85% right in sign). Trends between faces are barely tested. No measured case had a halogen, a precursor or a large ligand, or was on Mo or a compound."], "members": [{"member": "Ir(211)", "rev-vdW-DF2": -0.28, "r²SCAN+rVV10": -0.47, "optB88-vdW": -0.14, "RPBE": 0.02}, {"member": "Mo(321)", "rev-vdW-DF2": -0.8, "r²SCAN+rVV10": -0.92, "optB88-vdW": -0.78, "RPBE": -0.97}, {"member": "Ru(10-11)", "rev-vdW-DF2": 0.25, "r²SCAN+rVV10": 0.17, "optB88-vdW": 0.3, "RPBE": 0.33}], "agreement": {"margin": 0.05, "all methods but RPBE": {"on_each_member's_sign": {"agree": 3, "disagree": 0}, "on_each_pair's_order": {"agree": 3, "disagree": 0}}, "all methods": {"on_each_member's_sign": {"agree": 2, "disagree": 0, "too_close_to_tell": 1}, "on_each_pair's_order": {"agree": 3, "disagree": 0}}, "r²SCAN+rVV10 against rev-vdW-DF2": {"on_each_member's_sign": {"agree": 3, "disagree": 0}, "on_each_pair's_order": {"agree": 3, "disagree": 0}, "mean_difference": -0.13, "mean_absolute_difference_as_percent_of_the_mean_size": 29.3, "mean_absolute_difference_in_changes_between_members_as_percent_of_their_mean_size": 10.5}, "optB88-vdW against rev-vdW-DF2": {"on_each_member's_sign": {"agree": 3, "disagree": 0}, "on_each_pair's_order": {"agree": 3, "disagree": 0}, "mean_difference": 0.07, "mean_absolute_difference_as_percent_of_the_mean_size": 15.8, "mean_absolute_difference_in_changes_between_members_as_percent_of_their_mean_size": 11.4}, "RPBE against rev-vdW-DF2": {"on_each_member's_sign": {"agree": 2, "disagree": 0, "too_close_to_tell": 1}, "on_each_pair's_order": {"agree": 3, "disagree": 0}, "mean_difference": 0.07, "mean_absolute_difference_as_percent_of_the_mean_size": 41.4, "mean_absolute_difference_in_changes_between_members_as_percent_of_their_mean_size": 44.8}}}, {"quantity": "the barrier, as the rise from the reactants to the highest of them, the top and the products, in eV", "methods_and_checks": ["Plane-wave PAW DFT. rev-vdW-DF2 made the structures and vibrations, from starts that learned potentials proposed, and r²SCAN+rVV10, optB88-vdW and RPBE are single points on those structures. optB88-vdW is close kin to rev-vdW-DF2, so their agreement shows little, and RPBE has no dispersion, so it binds large fragments too weakly. A star marks what is adsorbed. Each fragment is alone in its cell on a clean face, where a film that grows is crowded and rough. Energies are electronic, with no zero-point energy unless they say so. Against 15 barriers of small molecules on Ru, Rh, Ir and NiAl, derived from measurements (three are those of functionals that match molecular beams, one of them RPBE), the mean absolute error was 0.41 eV (46% of the mean size) in rev-vdW-DF2, 0.50 (55%) in r²SCAN+rVV10, 0.35 (39%) in optB88-vdW and 0.16 (18%) in RPBE. On average rev-vdW-DF2 put the 7 from the gas 0.56 eV (77%) too low, the 5 splittings on the surface 0.29 eV (31%) too low and the 3 recombinations 0.28 eV (22%) too high. In rev-vdW-DF2, 29 differences between them of over 0.2 eV (0.87 on average) were 58% off, and 86% had the right sign. So rev-vdW-DF2 missed our pass mark (0.2 eV and 25%, with differences under 50% off and 85% right in sign). RPBE met it. Trends between faces are barely tested. No measured case had a halogen, a precursor or a large ligand, or was on Mo or a silicide."], "members": [{"member": "Ir(211)", "rev-vdW-DF2": 0.69, "r²SCAN+rVV10": 0.58, "optB88-vdW": 0.84, "RPBE": 1.01}, {"member": "Mo(321)", "rev-vdW-DF2": 0.32, "r²SCAN+rVV10": 0.32, "optB88-vdW": 0.37, "RPBE": 0.21}, {"member": "Ru(10-11)", "rev-vdW-DF2": 0.9, "r²SCAN+rVV10": 0.88, "optB88-vdW": 0.96, "RPBE": 0.97}], "agreement": {"margin": 0.05, "all methods but RPBE": {"on_each_member's_sign": {"agree": 3, "disagree": 0}, "on_each_pair's_order": {"agree": 3, "disagree": 0}}, "all methods": {"on_each_member's_sign": {"agree": 3, "disagree": 0}, "on_each_pair's_order": {"agree": 2, "disagree": 0, "too_close_to_tell": 1}}, "r²SCAN+rVV10 against rev-vdW-DF2": {"on_each_member's_sign": {"agree": 3, "disagree": 0}, "on_each_pair's_order": {"agree": 3, "disagree": 0}, "mean_difference": -0.0433, "mean_absolute_difference_as_percent_of_the_mean_size": 6.8, "mean_absolute_difference_in_changes_between_members_as_percent_of_their_mean_size": 19.0}, "optB88-vdW against rev-vdW-DF2": {"on_each_member's_sign": {"agree": 3, "disagree": 0}, "on_each_pair's_order": {"agree": 3, "disagree": 0}, "mean_difference": 0.0867, "mean_absolute_difference_as_percent_of_the_mean_size": 13.6, "mean_absolute_difference_in_changes_between_members_as_percent_of_their_mean_size": 17.2}, "RPBE against rev-vdW-DF2": {"on_each_member's_sign": {"agree": 3, "disagree": 0}, "on_each_pair's_order": {"agree": 2, "disagree": 0, "too_close_to_tell": 1}, "mean_difference": 0.0933, "mean_absolute_difference_as_percent_of_the_mean_size": 26.2, "mean_absolute_difference_in_changes_between_members_as_percent_of_their_mean_size": 74.1}}}]}